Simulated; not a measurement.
{"formula": "SrYNi10", "space_group": "Pmmm", "property": "orbital make-up of the electronic states", "method": {"name": "r²SCAN, with Löwdin's projections of the states", "program": "our DFT code", "known_error": "In our tests on 61 crystals, our DFT code and VASP agreed within 0.05 eV on a centre and 1 point on a share nine times in ten, but another choice of orbitals often changes a share by 10 to 60% of itself, and typically moves a centre by 0.1 eV, or by 0.3 for an early metal's d and 0.7 for a metal's p."}, "notes": ["Our DFT code projects the states on free atoms' orbitals, made orthogonal by Löwdin's method, and our own script averages over energy, so counts and shares are approximate.", "A shell's centre is the mean energy of the middle 80% of its filled states, over all its element's atoms, and its marks are the means around their 10% and 90% points. Its count includes its share of the bonds, so a formally empty shell has one too.", "Energies are from the Fermi level, and states are counted down to −12 eV, or −17 for Y 4d. A shell may have gaps between its marks, so its centre is a mean and needn't be a level. Weight in a distant band can pull a mark far out, and the centre too.", "Densities of states are of both spins, and are converged to about 5%, except beside narrow peaks and in dips. Those at the Fermi level are averaged over about 0.1 eV, so beside a steep edge they take in its tail.", "The rest of the states lies in shells that aren't named, such as most elements' outer s, or in no orbital, as between the atoms. Most metals' empty p shells aren't projected on, so their neighbours' counts and shares take in part of that weight.", "The empty d shell of Sr is projected on for the shares, and not for the counts.", "The d shells of Sr and Y are wide enough to take in part of the neighbours' states, so their weight in the filled states and at the Fermi level can be too high.", "The remaining notes are on the crystal's structure and ground state.", "r²SCAN can give a metal moments that are too large, or that the real one lacks, and can choose the wrong order."], "structure": {"cell": {"a": 3.903, "b": 4.928, "c": 8.542}, "sites": [["Sr", "1a", 0, 0, 0], ["Y", "1g", 0, 0.5, 0.5], ["Ni", "1d", 0.5, 0, 0.5], ["Ni", "1f", 0.5, 0.5, 0], ["Ni", "2q", 0, 0, 0.3396], ["Ni", "2r", 0, 0.5, 0.1744], ["Ni", "4v", 0.5, 0.255, 0.258]], "relaxed_in": "r²SCAN", "starting_structure": "a calculated one, made by putting other elements into a structure from the Materials Project or the Crystallography Open Database and relaxing it with the learned potential PET-OMat"}, "values": {"filled_shells": {"Y 4d": {"electrons_per_atom": 2.3, "centre_eV": -2.84, "lower_mark_eV": -5.0, "upper_mark_eV": -0.8}, "Ni 3d": {"electrons_per_atom": 8.9, "centre_eV": -1.89, "lower_mark_eV": -3.5, "upper_mark_eV": -0.6}}, "states_at_the_fermi_level_per_eV_per_atom": 0.76, "mean_states_per_eV_per_atom_in_ranges_from_the_fermi_level": {"−1.5 to 0 eV": 2.14, "−0.3 to 0 eV": 1.02, "0 to 0.3 eV": 0.67, "0 to 1.5 eV": 0.55}, "shares_at_the_fermi_level_percent": {"Ni 3d": 82, "Y 4d": 3, "Sr 4d": 2, "the rest": 13}, "states_at_the_fermi_level_per_eV_per_atom_of_its_element": {"Sr 4d": 0.2, "Y 4d": 0.24, "Ni 3d": 0.75}}, "ground_state": {"method": "r²SCAN", "program": "our DFT code", "energy_above_hull_meV_per_atom": 21, "magnetic_order": "ferromagnetic"}, "notes_on_the_results": {"notes": ["Within 1.5 eV of the Fermi level the density of states, per eV and atom and averaged over about 0.1 eV, is highest (2.84) at −0.90 eV. Within 1.5 eV of the Fermi level it is lowest (0.39) at +0.90 eV."]}, "run_times": {"this_property": ["Our DFT code, r²SCAN single point with density of states, 2 runs (12 atoms, 252 k-points, 1,768-point k-mesh for the density of states, spin-polarised): 89 to 90 s each on 16 vCPUs (AMD EPYC).", "Of these, the runs added for the analysis of the shells (methods run: r²SCAN) used 24 vCPU-minutes.", "Of these, the runs added for the analysis of the Fermi level (methods run: r²SCAN) used 24 vCPU-minutes.", "A calculation may also rest on runs that weren't added for it."]}}